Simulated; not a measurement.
{"formula": "AuGe3Te4", "space_group": "Imm2", "property": "orbital make-up of the electronic states", "method": {"name": "r²SCAN+rVV10, with Löwdin's projections of the states", "program": "our DFT code", "known_error": "In our tests on 61 crystals, our DFT code and VASP agreed within 0.05 eV on a centre and 1 point on a share nine times in ten, but another choice of orbitals often changes a share by 10 to 60% of itself, and typically moves a centre by 0.1 eV, or by 0.3 for an early metal's d and 0.7 for a metal's p."}, "notes": ["Our DFT code projects the states on free atoms' orbitals, made orthogonal by Löwdin's method, and our own script averages over energy, so counts and shares are approximate.", "A shell's centre is the mean energy of the middle 80% of its filled states, over all its element's atoms, and its marks are the means around their 10% and 90% points. Its count includes its share of the bonds, so a formally empty shell has one too.", "Energies are from the Fermi level, and states are counted down to −12 eV, or −17 for Ge 4s, Ge 4p, Te 5s and Te 5p. A shell may have gaps between its marks, so its centre is a mean and needn't be a level. Weight in a distant band can pull a mark far out, and the centre too.", "Densities of states are of both spins, and are converged to about 5%, except beside narrow peaks and in dips. Those at the Fermi level are averaged over about 0.1 eV, so beside a steep edge they take in its tail.", "The rest of the states lies in shells that aren't named, such as most elements' outer s, or in no orbital, as between the atoms. Most metals' empty p shells aren't projected on, so their neighbours' counts and shares take in part of that weight.", "These states are calculated without spin–orbit coupling, which would split Au 5d and Te 5p."], "structure": {"cell": {"a": 5.839, "b": 11.759, "c": 5.867}, "sites": [["Au", "2a", 0, 0, 0], ["Ge", "2b", 0, 0.5, 0.0098], ["Ge", "4d", 0, 0.25, 0.513], ["Te", "2a", 0, 0, 0.4959], ["Te", "2b", 0, 0.5, 0.489], ["Te", "4d", 0, 0.2499, 0.9872]], "relaxed_in": "r²SCAN+rVV10", "starting_structure": "a calculated one from the Alexandria database"}, "values": {"filled_shells": {"Au 5d": {"electrons_per_atom": 9.7, "centre_eV": -4.33, "lower_mark_eV": -5.4, "upper_mark_eV": -2.7}, "Ge 4s": {"electrons_per_atom": 1.8, "centre_eV": -7.76, "lower_mark_eV": -11.8, "upper_mark_eV": -1.7}, "Ge 4p": {"electrons_per_atom": 2.3, "centre_eV": null, "lower_mark_eV": null, "upper_mark_eV": -1.2}, "Te 5s": {"electrons_per_atom": 1.8, "centre_eV": -11.66, "lower_mark_eV": -13.1, "upper_mark_eV": -6.2}, "Te 5p": {"electrons_per_atom": 4.1, "centre_eV": -3.39, "lower_mark_eV": -7.2, "upper_mark_eV": -0.9}}, "states_at_the_fermi_level_per_eV_per_atom": 0.3, "mean_states_per_eV_per_atom_in_ranges_from_the_fermi_level": {"−1.5 to 0 eV": 0.44, "−0.3 to 0 eV": 0.28, "0 to 0.3 eV": 0.32, "0 to 1.5 eV": 0.36}, "shares_at_the_fermi_level_percent": {"Te 5p": 53, "Ge 4p": 19, "Ge 4s": 10, "Au 5d": 10, "Te 5s": 3, "the rest": 6}, "states_at_the_fermi_level_per_eV_per_atom_of_its_element": {"Au 5d": 0.24, "Ge 4s": 0.083, "Ge 4p": 0.15, "Te 5s": 0.015, "Te 5p": 0.32}}, "ground_state": {"method": "r²SCAN+rVV10", "program": "our DFT code", "energy_above_hull_meV_per_atom": 59, "magnetic_order": "none"}, "notes_on_the_results": {"notes": ["Part of Ge 4p lies far down, among the s bands, which pull its lower mark down to −11.3 eV, and can pull its centre too, which comes out at −4.20 eV, so neither is given as a value.", "Within 1.5 eV of the Fermi level the density of states, per eV and atom and averaged over about 0.1 eV, is highest (0.65) at +0.95 eV. Within 1.5 eV of the Fermi level it is lowest (0.12) at +0.60 eV."]}, "run_times": {"this_property": ["Our DFT code, r²SCAN+rVV10 single point with density of states (8 atoms, 7×7×7 k-mesh, 13×13×13 k-mesh for the density of states): 79 s on 16 vCPUs (Intel Xeon)."]}}